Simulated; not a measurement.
{"formula": "Rh2ZnSn4", "space_group": "R-3m", "property": "optical response and colour of a metal", "method": {"name": "r²SCAN", "program": "dft", "known_error": "In our tests on 21 metals, its reflectance near 633 nm missed the measured one by 4 percentage points in the median, but by 19 to 28 in copper, TiN and AuAl₂, and in an earlier test by 38 in VN."}, "notes": ["The spectrum is that of independent particles, without local fields or spin–orbit coupling. The free electrons' damping isn't calculated, but taken as 0.1 eV. The transitions between bands are smeared by 0.1 eV, and their lifetimes, which would smooth peaks and dips, are left out.", "A reflectance is a flat surface's at normal incidence, and the colour is that of its mirror reflection in daylight. They and ε are means over polarisations. The film is free-standing and has that mean ε, and the sunlight is AM1.5G. The sphere is far smaller than the wavelength, and a value for a range is a mean over photon energy.", "The lowest plasmon is taken as the first energy at which ε₁ rises through zero with an ε₂ under 2, or under 5 if that zero is sharp. The strongest peak of energy loss can lie far higher. Over 8 eV ε₁ often grazes zero, so the plasmon can be many eV wide, and another zero could have counted. Its energy hasn't been tested against measurement.", "The remaining notes are on the crystal's structure and ground state.", "r²SCAN puts grey tin, the reference for Sn, about 0.1 eV per atom too far below white tin, the metal (against the real difference in Mehl et al., arXiv:2010.07168). So a metal's formation energy can be about 0.1 eV too high for each Sn atom, as our fit to measured intermetallics also finds, with a wide scatter. That changes its energy above the hull only where elemental Sn is a competing phase."], "structure": {"cell": {"a": 4.337, "c": 26.846}, "sites": [["Rh", "6c", 0, 0, 0.0955], ["Zn", "3a", 0, 0, 0], ["Sn", "6c", 0, 0, 0.2], ["Sn", "6c", 0, 0, 0.3895]], "relaxed_in": "r²SCAN", "starting_structure": "a calculated one from the Alexandria database"}, "values": {"unscreened_plasma_energy_of_free_electrons_eV": 5.35, "least_unscreened_plasma_energy_over_polarisations_eV": 3.52, "polarisation_of_plasmon_and_onset": "across c", "lowest_plasmon_eV": 14.68, "interband_onset_eV": null, "reflectance_percent": {"450 nm": 52, "550 nm": 50, "633 nm": 54, "650 nm": 55}, "permittivity_at_633_nm": {"ε1": -2.4, "ε2": 13}, "interband_ε2": {"0.5 eV": 73, "0.75 eV": 49, "1 eV": 34, "1.25 eV": 25, "1.5 eV": 14, "2 eV": 13, "3 eV": 14, "5 eV": 8.8}, "plasmonic_quality_−ε1/ε2_at_633_nm": 0.18, "colour_CIELAB": {"L*": 77, "a*": 4, "b*": -1, "C*": 4}, "sunlight_absorbed_by_an_opaque_piece_percent": 38, "daylight_through_a_10_nm_film_percent": 31, "width_of_hyperbolic_range_eV": 0.0, "absorption_of_a_small_sphere_in_water_um2_per_um3": {"400 to 700 nm": 17, "700 to 1350 nm": 5.7}, "mean_interband_ε2_from_800_to_2500_nm": 38}, "ground_state": {"method": "r²SCAN", "program": "dft", "energy_above_hull_meV_per_atom": 41, "magnetic_order": "none"}, "notes_on_the_results": {"notes": ["The free electrons' plasma energy is 5.35 eV (6.1 across c and 3.5 along c). The plasmon is given for light polarised across c, where the crystal conducts best. With the transitions between bands, the lowest plasmon lies at 14.68 eV, where that polarisation's ε₁ rises through zero and ε₂, with the free electrons' part, is 0.77.", "Up to 8 eV, the mean ε₂ of the transitions between bands has local peaks of 76 at 0.5 eV and 16 at 2.6 eV. For light polarised across c, the ε₂ of the transitions between bands is already over 1 at 0.3 eV, the lowest energy that is looked at, so no onset is given. A clear window, in which it stays under 1 just above the plasmon, is looked for only where the plasmon lies under 5 eV.", "At 633 nm, by axis, ε is −7.6 + 14i across c and 8.0 + 13i along c. Depending on the polarisation, it reflects 61% across c and 40% along c, a contrast of 21 points.", "The absorption of a small sphere of it in water has no strong, clear peak between 0.5 and 5 eV, but rises to 57 μm² per μm³ by 5 eV. The sphere's plasmon needs ε₁ near −3.5 and a small ε₂.", "From 1.48 eV to 3.64 eV, ε₁ is negative for one polarisation and positive for another. But to count as hyperbolic it has to be larger in size than ε₂ in both, and no such range is 0.05 eV wide. Within that stretch it comes nearest at 1.91 eV, where ε is −8.2 + 14i across c and 7.5 + 13i along c."]}, "run_times": {"this_property": ["r²SCAN single point with independent-particle optics (7 atoms, 400 k-points, 105 bands, k·p interpolation between the k-points): 58 s on 4 vCPUs (AMD EPYC)."]}}